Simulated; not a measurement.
{"formula": "FePd5Au4", "space_group": "P4/mmm", "property": "altermagnetism and spin splitting", "method": {"name": "r²SCAN", "program": "dft", "known_error": "Its classing of a given order agreed with a second analysis for all 137 antiferromagnets in our tests, so it is as sure as the calculated order and structure."}, "notes": ["These values belong to the calculated collinear order, which may well not be the real one, and another order would have others.", "The values leave out spin–orbit coupling.", "The remaining notes are on the crystal's structure and ground state.", "r²SCAN puts the magnetic metals Cr, Fe and Co too low in energy beside many of their compounds, so one that has been made can seem unstable, most of all where that element is among its competing phases.", "r²SCAN can give a metal moments that are too large, or that the real one lacks, and can choose the wrong order."], "caution": "The crystal's structure or ground state is in some doubt; see the notes after the results.", "values": {"is_altermagnet": false, "largest_spin_moment_within_a_sphere_μB": 3.44}, "structure": {"cell": {"a": 2.879, "c": 18.994}, "sites": [["Fe", "1a", 0, 0, 0], ["Pd", "1d", 0.5, 0.5, 0.5], ["Pd", "2h", 0.5, 0.5, 0.0846], ["Pd", "2h", 0.5, 0.5, 0.2938], ["Au", "2g", 0, 0, 0.1912], ["Au", "2g", 0, 0, 0.397]], "relaxed_in": "r²SCAN", "starting_structure": "a calculated one from the Alexandria database"}, "ground_state": {"method": "r²SCAN", "program": "dft", "energy_above_hull_meV_per_atom": 11, "magnetic_order": "antiferromagnetic", "kind_of_order_is_decided_in_this_method": false}, "notes_on_the_results": {"notes": ["In the calculated order, spins are parallel out to 18.43 Å, and opposed in all of the Fe–Fe pairs at 18.99 Å and in all at 19.21 Å. The real crystal's pattern can be another.", "It isn't an altermagnet, since a translation takes one spin's atoms to the other's, which makes the two spins' bands the same at every k-point. None of the orders that were searched is one.", "The remaining notes are on the crystal's structure and ground state.", "The magnetic order is undecided, since the lowest states are too close to rank with confidence."]}}